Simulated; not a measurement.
{"formula": "Sc4In2O9", "space_group": "P-3c1", "property": "quasiparticle band gap", "method": {"name": "G₀W₀ from r²SCAN, without phonons or spin–orbit coupling, but for the values that name the coupling", "program": "dft", "known_error": "In our tests on 25 oxides such as SnO₂, CaO and LaAlO₃, G₀W₀ from r²SCAN missed 12 measured band gaps by 0.4 eV on average, either way, and lay 0.3 above 13 edges of absorption."}, "notes": ["For the gap with spin–orbit coupling, each band edge is moved as the coupling moves it in r²SCAN.", "Excitons absorb light below this gap: by some tens of meV in a covalent semiconductor, by up to several tenths of an eV in an oxide, and by 1 to 4 eV where molecular ions or separate groups, such as NO₂⁻ or VO₄³⁻, hold them.", "The DFT code gives the quasiparticle levels, and our own scripts extrapolate them in plane waves and k-points and interpolate them onto a denser mesh of k-points.", "Coordinates of k are in the reciprocal axes of the conventional cell."], "caution": "Some of these results are doubtful; see the notes after them.", "values": {"band_gap_eV": 5.85, "gap_type": "direct, or nearly so", "valence_top_at": "Γ", "conduction_bottom_at": "Γ", "least_direct_gap_eV": 5.85, "numerical_error_eV": 0.08, "quasiparticle_weight_at_valence_top": 0.77, "quasiparticle_weight_at_conduction_bottom": 0.83, "gap_between_the_same_states_in_r²SCAN_eV": 4.44, "gap_between_the_same_states_with_bare_exchange_eV": 13.7, "band_gap_with_spin_orbit_eV": 5.85, "least_direct_gap_with_spin_orbit_eV": 5.85}, "structure": {"cell": {"a": 5.382, "c": 14.412}, "sites": [["Sc", "4d", "1/3", "2/3", 0.022], ["Sc", "4d", "1/3", "2/3", 0.3116], ["In", "4c", 0, 0, 0.1426], ["O", "6f", 0.3069, 0, 0.25], ["O", "12g", 0.0339, 0.3764, 0.9177]], "relaxed_in": "r²SCAN", "starting_structure": "a calculated one from the Alexandria database"}, "ground_state": {"method": "r²SCAN", "program": "dft", "energy_above_hull_meV_per_atom": 45, "band_gap_eV": 4.44, "magnetic_order": "none"}, "notes_on_the_results": {"notes": ["Other k-points, in another valley or along a flat band, lie so near an edge in energy that whether the gap is direct is too close to tell. Taken at face value, the valence band is 0.02 eV lower at a point near k = (0.12, 0, 0.5) than at Γ.", "On 32 k-points, with the screening and the empty bands cut off at 100 eV, G₀W₀'s gap is an unconverged 5.44 eV. Extrapolating the mesh, from 9 and 32 points, changes that by 0.00 eV. Extrapolating the basis, by runs with harder PAW files and cutoffs of up to 260 eV on a coarser mesh, and by a remainder that is fitted to higher cutoffs in small cells, changes it by +0.42 eV. The numerical error is about ±0.08 eV, mostly from the basis.", "Spin–orbit coupling changes r²SCAN's gap by under 0.02 eV."]}, "run_times": {"this_property": ["G₀W₀@r²SCAN quasiparticle energies with their ground state, 3 runs (30 atoms): from 31 s (4 k-points, 945 bands, 100 eV screening cutoff) to 61 s (9 k-points, 945 bands, 100 eV screening cutoff) on 4 vCPUs (Intel Xeon), summing to 2.5 min.", "G₀W₀@r²SCAN quasiparticle energies with their ground state, 2 runs (30 atoms): 62 s (32 k-points, 945 bands, 100 eV screening cutoff) and 90 s (4 k-points, 3,581 bands, 260 eV screening cutoff) on 60 vCPUs (AMD EPYC).", "G₀W₀@r²SCAN quasiparticle energies with their ground state (30 atoms, 4 k-points, 1,880 bands, 165 eV screening cutoff): 35 s on 16 vCPUs (AMD EPYC).", "r²SCAN single point with band energies (30 atoms, 36 k-points, bands at 4 k-points): 4 s on 16 vCPUs (AMD EPYC).", "r²SCAN+SOC single point with band energies (30 atoms, 36 k-points, with a search for the band edges over many further k-points): 21 s on 16 vCPUs (AMD EPYC).", "Together these used 3.0 vCPU-hours."]}}